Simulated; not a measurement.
{"formula": "Ba2SrF8", "space_group": "C2/m", "property": "refractive index and optical absorption", "method": {"name": "r²SCAN by independent particles, moved to HSE06's gap, without excitons, local fields, phonons or spin–orbit coupling", "program": "dft", "known_error": "We have no test on magnets, and in our tests on 54 other crystals with direct gaps over 1.2 eV, it missed the refractive index measured below the gap by 3% on average."}, "notes": ["The onsets share the error of HSE06's gap. We have no test on such magnets, and in our tests on 44 magnetic insulators of 3d metals HSE06 missed the measured gap by 0.7 eV on average.", "The remaining notes are on the crystal's structure and ground state.", "Where the moments lie on non-metals, the gap in r²SCAN can be far narrower than a hybrid functional's.", "r²SCAN can choose the wrong magnetic order, or give one to a crystal that really has none."], "caution": "Some of these results are doubtful; see the notes after them.", "values": {"refractive_index_at_long_wavelengths": 1.65, "electronic_permittivity": 2.76, "refractive_index_at_589_nm": 1.71, "refractive_index_at_589_nm_by_polarisation": {"at 34° from c": 1.53, "along b": 1.54, "at 11° from a": 2.08}, "birefringence_at_long_wavelengths": 0.411, "birefringence_at_589_nm": 0.547, "abbe_number": 9.9, "onset_of_direct_absorption_at_1_per_μm_eV": 3.04, "onset_above_band_gap_eV": 0.07, "onset_of_direct_absorption_at_10_per_μm_eV": 3.24, "direct_absorption_at_589_nm_per_μm": 0, "efficiency_of_an_ideal_solar_cell_0.5_μm_thick_by_direct_absorption_percent": 4.1}, "structure": {"cell": {"a": 13.458, "b": 4.459, "c": 6.222, "beta": 112.68}, "sites": [["Ba", "4i", 0.3196, 0, 0.3222], ["Sr", "2a", 0, 0, 0], ["F", "4i", 0.1468, 0, 0.4189], ["F", "4i", 0.159, 0, 0.9004], ["F", "4i", 0.3553, 0, 0.8248], ["F", "4i", 0.4874, 0, 0.7543]], "relaxed_in": "r²SCAN", "starting_structure": "a calculated one from the Alexandria database"}, "ground_state": {"method": "r²SCAN", "program": "dft", "energy_above_hull_meV_per_atom": 33, "magnetic_order": "antiferromagnetic", "kind_of_order_is_decided_in_this_method": false}, "notes_on_the_results": {"notes": ["Every transition is moved up by 1.77 eV, which makes the least direct gap 2.97 eV, as in HSE06. That is also its band gap.", "The transition across r²SCAN's least direct gap is forbidden or nearly so: its Kane energy 2|p|²/m is under 0.01 eV. No transition at that point up to 3.0 eV higher has a mean Kane energy of 1 eV.", "Some polarisation reaches 1 per μm at 3.01 eV, and at 3.16 eV all of them do, a spread of 0.15 eV. The first polarisation lies along b and the last at 49° from a, 90° apart.", "Up to 10 eV, the mean ε₂, smoothed by 0.1 eV, has peaks of 2.4 at 3.4 eV and 4.3 at 5.5 eV.", "The mean indices, the absorption, its onsets and the efficiency are from n and k averaged over the three principal polarisations, whose permittivities are the eigenvalues of the complex tensor. The electronic permittivity is the mean of those eigenvalues in the static limit, and so needn't be the mean index squared.", "Sunlight (AM1.5G) offers 2.0 mA/cm² above the band gap of 2.97 eV, of which a film 500 nm thick on a mirror, with no reflection at its front, absorbs 1.7. With only the radiative loss of a perfect absorber with that gap, a film's efficiency would be 4.1%. That is as uncertain as the absorption near the edge.", "At photon energies where a polarisation has a negative ε₁ and an ε₂ under 0.05, it reflects light and hardly absorbs it, so its k counts as zero in the absorption, the onsets and the efficiency.", "The shift exceeds the gap that it corrects, so the strength of the absorption near the edge is uncertain. Where that absorption is strong, the index is uncertain too, even at long wavelengths. In a magnet one shift for all transitions is crude, and those within an ion's own shell, which colour many such crystals, are missing.", "The remaining notes are on the crystal's structure and ground state.", "The crystal's relaxation began in space group Immm with 11 atoms in the primitive cell, and didn't keep that symmetry.", "The magnetic order is undecided, since the lowest states are too close to rank with confidence.", "The gap depends on the order: in r²SCAN and on the same k-points, another state, with a net moment of 2.0 μB per formula unit, has a gap that is 0.07 eV narrower."]}, "run_times": {"this_property": ["HSE06 single point with band energies (22 atoms, 25 k-points, bands at 5 k-points, spin-polarised): 35 s on 16 vCPUs (AMD EPYC).", "r²SCAN single point with independent-particle optics (22 atoms, 288 k-points, 188 bands, k·p interpolation between the k-points, spin-polarised): 2.0 min on 16 vCPUs (AMD EPYC).", "r²SCAN single point with independent-particle optics (22 atoms, 288 k-points, 1 k-point for the optics, 60 empty bands, spin-polarised): 67 s on 16 vCPUs (AMD EPYC).", "Together these used 59 vCPU-minutes."]}}